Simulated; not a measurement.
{"formula": "Pb(HF2)F3", "space_group": "C2/c", "property": "spin–orbit splittings at the band edges", "method": {"name": "r²SCAN with spin–orbit coupling", "program": "dft", "known_error": "In our tests on 11 semiconductors with no atom heavier than tellurium, r²SCAN's split-off energies were typically 5% under the measured ones (in Carrier and Wei, arXiv:cond-mat/0403409), while its gaps are usually too narrow, and its spin splittings have had only one test against measurement (Sakano et al., arXiv:1205.3005)."}, "notes": ["The bands, and so the gap, were made self-consistent with spin–orbit coupling, with no atom moved.", "The crystal has an inversion, which with time reversal keeps every level twofold, so no band's spins are split.", "Coordinates of k are in the reciprocal axes of the conventional cell.", "The remaining notes are on the crystal's structure and ground state.", "The gap of a halide in r²SCAN+rVV10 is typically 25 to 35% too narrow, by our tests."], "structure": {"cell": {"a": 9.829, "b": 5.229, "c": 8.19, "beta": 124.72}, "sites": [["Pb", "4a", 0, 0, 0], ["H", "4e", 0, 0.3654, 0.25], ["F", "4e", 0, 0.8624, 0.25], ["F", "8f", 0.0631, 0.3518, 0.4176], ["F", "8f", 0.2337, 0.1038, 0.1751]], "relaxed_in": "r²SCAN+rVV10", "starting_structure": "a calculated one from the Alexandria database"}, "values": {"r²SCAN_gap_without_the_coupling_eV": 3.01, "r²SCAN_gap_with_the_coupling_eV": 3.04, "valence_top_at": "zone-boundary point k = (1, 0, 0)", "conduction_bottom_at": "Γ", "valence_spin_splitting_meV": 0, "valence_spin_splitting_coefficient_α_eV_Å": 0, "conduction_spin_splitting_meV": 0, "conduction_spin_splitting_coefficient_α_eV_Å": 0}, "ground_state": {"method": "r²SCAN+rVV10", "program": "dft", "energy_above_hull_meV_per_atom": 63, "magnetic_order": "none"}, "notes_on_the_results": {"notes": ["Without the coupling, neither edge is a threefold level that lies clear of the other bands, so no split-off energy is given."]}, "run_times": {"this_property": ["r²SCAN single point, 2 runs (14 atoms): 9 s (60 k-points) and 19 s (240 k-points) on 4 vCPUs (Intel Xeon).", "r²SCAN single point with band energies (14 atoms, 60 k-points, bands at 113 k-points): 10 s on 16 vCPUs (Intel Xeon).", "r²SCAN single point with band energies (14 atoms, 60 k-points, bands at 10 k-points): 10 s on 4 vCPUs (Intel Xeon).", "r²SCAN+SOC single point with band energies (14 atoms, 60 k-points, with a search for the band edges over many further k-points): 19 s on 16 vCPUs (Intel Xeon).", "Together these used 10 vCPU-minutes."]}}